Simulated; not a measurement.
{"formula": "KRuInH6", "space_group": "P312", "property": "Bader charges", "method": {"name": "r²SCAN, with Bader's analysis of the density", "program": "our DFT code", "known_error": "In our tests on over 100 crystals, our DFT code's and VASP's mean charges of an element differed by 0.01 e in the median, and by about 0.3 e at most, in perchlorates, where our DFT code's match a calculation with all the electrons."}, "notes": ["A Bader charge is not an oxidation state: in a salt it's usually smaller, and in an alloy it also counts how the atoms share the space.", "Our own script averages the atoms' charges, and gives any maximum of the density on a bond between two like atoms of a non-metal or metalloid to those atoms.", "The remaining notes are on the crystal's structure and ground state.", "The gap in r²SCAN is typically 20 to 30% too narrow, by our tests."], "values": {"mean_charges_e": {"K": 0.84, "Ru": 0.2, "In": 1.16, "H": -0.37}, "mean_basin_volumes_Å3": {"K": 22.6, "Ru": 17.2, "In": 18.7, "H": 9.1}}, "structure": {"cell": {"a": 4.713, "c": 6.056}, "sites": [["K", "1a", 0, 0, 0], ["Ru", "1d", "1/3", "2/3", 0.5], ["In", "1f", "2/3", "1/3", 0.5], ["H", "6l", 0.0823, 0.3773, 0.3212]], "relaxed_in": "r²SCAN", "starting_structure": "a calculated one from the Alexandria database"}, "ground_state": {"method": "r²SCAN", "program": "our DFT code", "energy_above_hull_meV_per_atom": 0, "magnetic_order": "none"}, "notes_on_the_results": {"notes": ["The basins leave out 3% of the cell, where the density is under 0.001 electrons per bohr³."]}, "run_times": {"this_property": ["Our DFT code, r²SCAN single point with Bader charges (9 atoms, 384 k-points): 14 s on 4 vCPUs (Intel Xeon)."]}}